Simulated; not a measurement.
{"formula": "Ca2AgAu4Zn3", "space_group": "P-4m2", "property": "plasma frequency and Fermi velocity", "method": {"name": "r²SCAN", "program": "The DFT code and BoltzTraP2 26.3.1", "known_error": "In our tests on 28 metals, its plasma frequencies missed the measured ones by 13% in the median and were mostly too high, most of all in the magnets Fe and FeSn, at 1.7 and 2.6 times the measured."}, "notes": ["BoltzTraP2 interpolated the bands from 654 irreducible k-points. The sums over the Fermi surface are at 300 K, without spin–orbit coupling. The plasma frequency is Drude's, unscreened. All electrons are taken to have one mean free path λ, which isn't calculated. Correlations that make electrons heavier are left out."], "structure": {"cell": {"a": 4.174, "c": 11.625}, "sites": [["Ca", "2g", 0, 0.5, 0.2523], ["Ag", "1a", 0, 0, 0], ["Au", "1c", 0.5, 0.5, 0.5], ["Au", "1d", 0, 0, 0.5], ["Au", "2g", 0, 0.5, 0.8477], ["Zn", "1b", 0.5, 0.5, 0], ["Zn", "2g", 0, 0.5, 0.6327]], "relaxed_in": "r²SCAN", "starting_structure": "a calculated one from the Alexandria database"}, "values": {"plasma_frequency_eV": 5.3, "rms_fermi_velocity_1e5_m_per_s": 8.06, "resistivity_times_mean_free_path_1e-16_ohm_m2": 14.8, "lowest_plasma_frequency_eV": 4.72, "highest_plasma_frequency_eV": 5.57, "resistivity_times_mean_free_path_along_best_axis_1e-16_ohm_m2": 13.4, "resistivity_times_mean_free_path_along_worst_axis_1e-16_ohm_m2": 18.9}, "ground_state": {"method": "r²SCAN", "program": "dft", "energy_above_hull_meV_per_atom": 52, "magnetic_order": "none"}, "notes_on_the_results": {"notes": ["The plasma frequency is 5.57 eV in the ab plane and 4.72 along c, with a root mean square of 5.30. On their own k-mesh, these sums have 0.34 states per eV and atom at the Fermi level.", "The resistivity times λ is 13.4 × 10⁻¹⁶ Ω m² in the ab plane and 18.9 along c, with a harmonic mean of 14.8."]}, "run_times": {"this_property": ["r²SCAN single point with band energies (10 atoms, 256 k-points, bands at 50 k-points): 35 s on 4 vCPUs (AMD EPYC).", "r²SCAN single point with band energies, 6 runs (10 atoms, 256 k-points): from 10 s (bands at 105 k-points) to 37 s (bands at 320 k-points) on 16 vCPUs (AMD EPYC), summing to 2.6 min.", "BoltzTraP2, band interpolation and Boltzmann transport, 4 runs (10 atoms, 10 bands): from 15 s (50 irreducible k-points) to 17 s (105 irreducible k-points) on 4 vCPUs (AMD EPYC), summing to 63 s.", "Together these used 48 vCPU-minutes."]}}